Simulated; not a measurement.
{"formula": "Ca2SnSe3", "space_group": "Immm", "property": "phonon spectrum", "method": {"name": "harmonic phonons by finite displacements in r²SCAN+rVV10", "program": "Our DFT code for the forces and phonopy 4.13 for the interpolation, with our own scripts for the force constants and sums", "known_error": "In our tests of r²SCAN, 11 of 136 crystals with a measured structure had an imaginary mode, and in 7 crystals whose lowest mode was at 20i to 73i cm⁻¹, VASP's lay within 9 cm⁻¹ of it."}, "notes": ["The force constants are from frozen waves at 5 distinct wavevectors, on a superlattice that is at least 8 Å across.", "The LO–TO splitting is from Born charges and ε∞ found by perturbation theory in our DFT code with r²SCAN.", "The optical frequencies at Γ are without the shift of the longitudinal modes.", "The zone's boundary is listed only where a wave doubles the cell.", "The dispersion's lines are in the reciprocal axes of the conventional cell, and run from Γ up to the wave that doubles the primitive cell. A point with * is interpolated, which is least sure for the lowest branches, and can make a real mode imaginary. At ζ = 0 the longitudinal modes have their shift for that direction. On a superlattice under 10 Å across, a low mode with * can be off by half or more, as one was in our test of HfVGe.", "A negative frequency is an imaginary one.", "Wavevectors q are in the reciprocal axes of the conventional cell.", "The values leave out spin–orbit coupling.", "The remaining notes are on the crystal's structure and ground state.", "The gap in r²SCAN+rVV10 is typically 20 to 30% too narrow, by our tests."], "caution": "Some of these results are doubtful; see the notes after them.", "structure": {"cell": {"a": 4.2, "b": 5.942, "c": 12.692}, "sites": [["Ca", "4i", 0, 0, 0.3346], ["Sn", "2a", 0, 0, 0], ["Se", "2d", 0.5, 0, 0.5], ["Se", "4j", 0.5, 0, 0.1707]], "relaxed_in": "r²SCAN+rVV10", "starting_structure": "a calculated one from the Alexandria database"}, "values": {"has_imaginary_modes": true, "most_imaginary_frequency_cm-1": -15, "most_imaginary_at": "Γ", "highest_frequency_cm-1": 246, "optical_frequencies_at_gamma_cm-1": [-15, 52, 82, 105, 108, 109, 116, 134, 141, 168, 179, 182, 189, 189, 206], "highest_longitudinal_frequency_at_gamma_cm-1": 246, "frequencies_at_zone_boundary_cm-1": {"q = (0, 0, 1)": [-7, 42, 52, 57, 68, 73, 94, 101, 108, 108, 118, 148, 169, 181, 181, 190, 210, 240], "q = (1/2, 0, 1/2)": [-5, 43, 57, 69, 80, 83, 97, 108, 112, 120, 135, 143, 172, 184, 184, 185, 197, 211], "q = (0, 1/2, 1/2)": [49, 66, 74, 80, 85, 98, 110, 122, 123, 135, 136, 153, 166, 171, 182, 196, 224, 225], "q = (1/2, 1/2, 0)": [51, 83, 97, 97, 108, 110, 114, 121, 122, 135, 136, 153, 168, 171, 176, 188, 206, 224]}, "dispersion_cm-1": {"(ζ, 0, 0)": {"ζ = 0": [-15, 0, 0, 0, 82, 85, 105, 108, 115, 116, 134, 141, 168, 182, 189, 189, 206, 240], "ζ = 1/4*": [-14, 43, 48, 77, 78, 98, 99, 105, 113, 113, 124, 131, 173, 182, 188, 188, 195, 233], "ζ = 1/2*": [-4, 44, 57, 79, 80, 83, 90, 107, 116, 120, 127, 150, 166, 184, 184, 188, 197, 213], "ζ = 3/4*": [8, 53, 64, 68, 68, 81, 95, 101, 110, 117, 138, 150, 182, 182, 188, 188, 193, 206], "ζ = 1": [-7, 42, 52, 57, 68, 73, 94, 101, 108, 108, 118, 148, 169, 181, 181, 190, 210, 240]}, "(0, ζ, 0)": {"ζ = 0": [0, 0, 0, 52, 81, 105, 108, 109, 110, 116, 134, 141, 168, 179, 189, 189, 206, 218], "ζ = 1/4*": [29, 30, 56, 69, 96, 103, 108, 113, 118, 122, 142, 143, 169, 179, 179, 206, 208, 217], "ζ = 1/2*": [48, 51, 63, 94, 100, 106, 107, 115, 124, 135, 140, 144, 169, 176, 180, 189, 222, 228], "ζ = 3/4*": [47, 64, 70, 76, 82, 93, 98, 108, 110, 120, 134, 135, 169, 175, 180, 181, 223, 238], "ζ = 1": [-7, 42, 52, 57, 68, 73, 94, 101, 108, 108, 118, 148, 169, 181, 181, 190, 210, 240]}, "(0, 0, ζ)": {"ζ = 0": [-15, 0, 0, 0, 52, 82, 105, 109, 116, 127, 141, 143, 168, 179, 182, 189, 206, 246], "ζ = 1/4*": [-14, 15, 21, 29, 55, 80, 99, 106, 113, 123, 141, 150, 166, 180, 181, 189, 205, 245], "ζ = 1/2*": [-11, 29, 36, 57, 64, 74, 86, 94, 107, 125, 135, 155, 165, 181, 182, 190, 205, 244], "ζ = 3/4*": [-9, 41, 43, 65, 72, 76, 82, 88, 108, 118, 127, 151, 167, 181, 181, 190, 208, 241], "ζ = 1": [-7, 42, 52, 57, 68, 73, 94, 101, 108, 108, 118, 148, 169, 181, 181, 190, 210, 240]}}, "density_of_states": {"bin_width_cm-1": 20, "percent_of_modes": [1, 1, 7, 9, 14, 17, 13, 5, 10, 13, 7, 3, 0], "percent_imaginary": 0.1}, "mean_frequency_cm-1": null, "zero_point_energy_meV_per_atom": null, "vibrational_entropy_J_per_K_mol_atoms": null, "isochoric_heat_capacity_J_per_K_mol_atoms": null}, "ground_state": {"method": "r²SCAN+rVV10", "program": "our DFT code", "energy_above_hull_meV_per_atom": 39, "magnetic_order": "none"}, "notes_on_the_results": {"notes": ["There are imaginary modes at 3 of the 5 wavevectors that were calculated. The lowest calculated mode is 15i cm⁻¹ at Γ. It has 66% of its kinetic energy on Se and 34% on Sn, and moves the atoms mostly along b. Se moves furthest. So the crystal would probably distort at 0 K, unless zero-point motion prevents it. Heat can make such a structure stable, which harmonic phonons can't show.", "The sums over the modes don't count as values, since they need every mode to be real. With every imaginary mode taken as a real one of the same size, the sums over the zone give a mean frequency of 129 cm⁻¹, a zero-point energy of 24.0 meV per atom, and at 298 K an entropy of 39.7 and a heat capacity of 24.0 J/(K·mol of atoms). The lowest gap in the spectrum runs from 155 to 162 cm⁻¹."]}, "run_times": {"this_property": ["Our DFT code, r²SCAN+rVV10 single point, 9 runs (6 atoms, 192 k-points): 24 to 31 s each on 4 vCPUs (AMD EPYC), summing to 3.9 min.", "Our DFT code, r²SCAN+rVV10 single point, 23 runs (12 atoms, 96 k-points): 12 to 24 s each on 16 vCPUs (AMD EPYC), summing to 5.6 min.", "Our DFT code, r²SCAN DFPT permittivity and Born charges with their ground state (6 atoms, 120 k-points, 540-point k-mesh for the density and further k-points of its own for the field's response): 21 s on 16 vCPUs (AMD EPYC).", "phonopy, phonon spectrum and thermal properties from given force constants (6 atoms): 2 s on 4 vCPUs (Intel Xeon).", "phonopy, phonon density of states from given force constants (6 atoms): 2 s on 4 vCPUs (Intel Xeon).", "phonopy, phonon dispersion from given force constants (6 atoms): 1 s on 4 vCPUs (Intel Xeon).", "Together these used 1.8 vCPU-hours."]}}